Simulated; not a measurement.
{"material": "NiP on InGaAs₂(001)", "family": "metallic compounds on III–V and II–VI semiconductors", "design": {"semiconductor": "InGaAs2", "face": "(001)", "contact": "NiP"}, "name": "NiP on InGaAs₂(001)", "semiconductor": "InGaAs2", "semiconductor_face": "(001)", "contact": "NiP", "contact_structure": "relaxed from COD 1537574", "contact_space_group": "Pbca", "spin": "none, so any magnetic order is left out", "terminating_element": null, "segregated_element": null, "method": "Periodic cells of alternating semiconductor and contact, each with two interfaces and its own orientation of the contact, which takes the strain. The learned potential PET-MAD chose each cell's endings and arrangement. Our DFT code then relaxed all but the semiconductor's middle in r²SCAN (PAW, 480 eV). A barrier joins r²SCAN's Fermi level to the bulk's HSE06 band edges through the electrostatic potential in that middle, with spin–orbit coupling in the valence edge. It and the interface energy are means of the cell's two interfaces. The interface energy is against the bulk semiconductor and the strained contact, whose strain energy is the learned potential's, at the chemical potentials given, which are in the middle of any range that is left free, and against the pure element for any added atoms. That with no reservoir has each cell at the potentials that favour it least, of those that the two crystals allow with the difference between the two mixed elements held as given. A relaxation has settled once its forces are under 0.12 eV/Å and the next step promises under 0.03 eV, or once they are under 0.35 eV/Å and two steps have gained under 0.03 eV.", "check_against_measurements": {"summary": "This method failed its comparison with measurements on such contacts. Against 47 published barriers of cleanly laid contacts on III–V crystals, nearly all pure metals and two on an antimony-covered face, it was 0.30 eV off (root mean square), and 0.19 eV too low on average. The difference between two contacts on one crystal was 0.22 eV off, which is worse than the 0.17 eV of predicting none, though the difference between two semiconductors under one metal did beat that. These compounds, the ordered alloys and interface energies are unchecked. So these values are this method's, and aren't known to be a real contact's.", "properties": {}}, "notes": ["arsenic's chemical potential is against its layers as r²SCAN relaxed them, which lie much further apart than in grey arsenic", "every interface is clean and at 0 K; the search lets the outer 3 to 4 Å of each crystal mix, which for a reactive metal can take up most or all of the contact, as that may be only 11 Å thick", "the search is short and can miss the lowest arrangement, and the barriers have no image lowering or band bending", "the k-mesh is shifted to leave out the zone's centre, so states at a band's very edge aren't sampled; a negative barrier means that the Fermi level lies in the band, and its size is rough", "VASP supplied the band edges' small steps from the k-mesh to the true extrema, and the spin–orbit shift", "the two mixed elements' chemical potentials differ as the energies of formation of InAs and GaAs do, or as nearly as the contact allows", "InGaAs₂ is an ordered crystal, which stands for the alloy with equal parts"], "caution": "Some of these results are doubtful; see the notes after them.", "electron_barrier_eV": 0.03, "hole_barrier_eV": 0.49, "hse06_band_gap_eV": 0.52, "interface_energy_J_per_m2": 1.08, "interface_energy_with_no_reservoir_J_per_m2": 1.29, "values_are": "means over the cells", "cells_without_a_result": 0, "barrier_standard_error_eV": 0.07, "barrier_standard_error_is": "from the 0.14 eV by which such a contact's cells usually scatter", "chemical_potentials_against_the_elements_eV": {"In": -0.36, "Ga": -0.49, "As": -0.36, "Ni": -0.47, "P": -0.47}, "cells": [{"contact_face": "(110)", "contact_strains_percent": [4.8, -2.1], "area_angstrom2": 103.5, "formula": "As48Ga24In29Ni59P57", "electron_barrier_eV": 0.1, "hole_barrier_eV": 0.42, "interface_energy_J_per_m2": 1.05, "rough_electron_barriers_at_the_semiconductors_upper_and_lower_faces_from_the_field_in_its_middle_eV": [0.05, 0.15], "k_mesh": [4, 2, 1], "largest_force_eV_per_angstrom": 0.093, "relaxation_settled": true, "thickest_mixed_layer_angstrom": 0.4, "contact_atoms": 116, "contact_atoms_over_3.6_angstrom_from_the_semiconductors": 86, "structure_from_the_learned_potential": {"lattice_angstrom": [[4.154, 4.154, 0.0], [-12.462, 12.462, 0.0], [0.021, 3.897, 39.94]], "species": ["Ni", "Ni", "Ni", "Ni", "P", "P", "P", "P", "Ni", "Ni", "Ni", "Ni", "Ni", "P", "P", "Ni", "P", "Ni", "Ni", "Ni", "P", "P", "P", "Ni", "P", "Ni", "P", "In", "In", "Ni", "In", "In", "In", "As", "As", "As", "As", "As", "As", "Ga", "Ga", "Ga", "Ga", "Ga", "Ga", "As", "As", "As", "As", "As", "As", "In", "In", "In", "In", "In", "In", "As", "As", "As", "As", "As", "As", "Ga", "Ga", "Ga", "Ga", "Ga", "Ga", "As", "As", "As", "As", "As", "As", "In", "In", "In", "In", "In", "In", "As", "As", "As", "As", "As", "As", "Ga", "Ga", "Ga", "Ga", "Ga", "Ga", "As", "As", "As", "As", "As", "As", "In", "In", "In", "In", "In", "In", "As", "As", "As", "As", "As", "As", "Ga", "Ga", "Ga", "Ga", "Ga", "Ga", "As", "As", "As", "As", "As", "As", "In", "In", "In", "In", "In", "In", "P", "P", "P", "P", "Ni", "Ni", "P", "Ni", "Ni", "Ni", "P", "Ni", "P", "Ni", "P", "P", "Ni", "Ni", "Ni", "Ni", "P", "P", "P", "Ni", "Ni", "Ni", "Ni", "P", "P", "P", "P", "P", "Ni", "Ni", "Ni", "Ni", "P", "P", "P", "P", "Ni", "Ni", "Ni", "Ni", "P", "P", "P", "P", "Ni", "Ni", "Ni", "Ni", "P", "P", "P", "P", "Ni", "Ni", "Ni", "Ni", "P", "P", "P", "P", "Ni", "Ni", "Ni", "Ni", "P", "P", "P", "P", "Ni", "Ni", "Ni", "Ni", "P", "P", "P", "P", "Ni", "Ni", "Ni", "Ni", "P", "P", "P", "P"], "cartesian_positions_angstrom": [[-11.064, 12.539, -14.12], [-4.902, 6.436, -14.04], [-8.099, 9.67, -14.074], [-1.783, 3.328, -13.877], [-3.916, 11.604, -13.932], [2.438, 5.236, -13.806], [-5.979, 12.768, -13.598], [0.39, 6.433, -13.186], [-5.7, 10.42, -13.309], [0.688, 3.935, -13.124], [-2.699, 7.358, -13.16], [-8.866, 13.48, -13.269], [-2.989, 9.837, -12.97], [-4.627, 8.34, -12.889], [1.529, 1.783, -12.518], [-3.397, 4.43, -12.386], [-7.703, 15.26, -12.56], [-6.661, 8.195, -12.401], [-9.69, 10.647, -12.377], [-0.31, 0.577, -12.17], [-1.388, 8.636, -11.835], [-7.508, 10.139, -11.97], [-1.287, 3.963, -11.804], [-7.047, 12.348, -11.763], [2.02, 3.856, -11.258], [0.249, 5.36, -11.173], [-9.188, 12.607, -11.242], [-2.255, 6.37, -10.656], [-6.333, 6.59, -10.429], [-10.342, 14.259, -10.322], [-6.302, 14.186, -9.974], [-1.736, 2.164, -10.029], [-6.328, 10.961, -9.744], [-0.044, 6.136, -8.87], [-4.178, 6.327, -8.833], [-8.587, 14.545, -8.715], [-4.076, 10.44, -8.604], [0.405, 2.01, -8.654], [-8.425, 10.389, -8.355], [-8.275, 8.291, -7.125], [-8.429, 12.573, -7.197], [-4.128, 4.176, -7.476], [-4.089, 8.29, -7.319], [-0.049, -0.015, -7.308], [0.042, 4.109, -7.34], [-6.276, 12.462, -5.892], [-10.475, 12.455, -5.87], [-2.008, 8.305, -5.98], [-6.148, 8.301, -5.898], [2.063, 4.176, -5.914], [-2.081, 4.148, -6.006], [-6.231, 10.385, -4.323], [-10.385, 10.385, -4.323], [-2.077, 6.231, -4.323], [-6.231, 6.231, -4.323], [2.077, 2.077, -4.323], [-2.077, 2.077, -4.323], [-4.154, 10.385, -2.726], [-8.308, 10.385, -2.726], [0.0, 6.231, -2.726], [-4.154, 6.231, -2.726], [-8.308, 14.54, -2.726], [0.0, 2.077, -2.726], [-8.308, 8.308, -1.363], [-8.308, 12.462, -1.363], [-4.154, 4.154, -1.363], [-4.154, 8.308, -1.363], [0.0, 0.0, -1.363], [0.0, 4.154, -1.363], [-6.231, 12.462, 0.0], [-10.385, 12.462, 0.0], [-2.077, 8.308, 0.0], [-6.231, 8.308, 0.0], [2.077, 4.154, 0.0], [-2.077, 4.154, 0.0], [-6.231, 10.385, 1.597], [-10.385, 10.385, 1.597], [-2.077, 6.231, 1.597], [-6.231, 6.231, 1.597], [2.077, 2.077, 1.597], [-2.077, 2.077, 1.597], [-4.154, 10.385, 3.195], [-8.308, 10.385, 3.195], [0.0, 6.231, 3.195], [-4.154, 6.231, 3.195], [-8.308, 14.54, 3.195], [0.0, 2.077, 3.195], [-8.308, 8.308, 4.557], [-8.308, 12.462, 4.557], [-4.154, 4.154, 4.557], [-4.154, 8.308, 4.557], [0.0, 0.0, 4.557], [0.0, 4.154, 4.557], [-6.246, 12.478, 5.921], [-10.388, 12.47, 5.928], [-2.065, 8.276, 5.921], [-6.233, 8.327, 5.914], [2.081, 4.146, 5.939], [-2.07, 4.122, 5.934], [-6.207, 6.228, 7.46], [-6.305, 10.407, 7.514], [-2.031, 6.195, 7.524], [-6.288, 14.552, 7.526], [-2.028, 2.056, 7.559], [-10.383, 14.534, 7.55], [-4.155, 10.42, 9.007], [-4.143, 6.237, 9.078], [-8.384, 10.409, 9.128], [0.04, 6.145, 9.15], [-8.33, 14.58, 9.187], [0.04, 2.018, 9.204], [-4.207, 8.378, 10.353], [-4.128, 4.128, 10.389], [-4.195, 12.437, 10.423], [-8.373, 12.494, 10.503], [0.106, 4.072, 10.584], [4.134, 4.138, 10.66], [-2.109, 8.344, 11.696], [-2.065, 4.021, 11.767], [-6.252, 8.483, 11.744], [-6.292, 12.324, 11.794], [-10.379, 12.541, 12.038], [2.13, 4.04, 12.15], [-6.073, 6.333, 13.137], [-2.004, 6.192, 13.131], [-10.009, 10.266, 13.241], [-1.98, 2.113, 13.601], [-6.8, 10.388, 13.616], [-10.095, 14.43, 13.971], [-3.921, 6.156, 14.79], [-0.122, 6.165, 14.792], [-3.701, 11.728, 14.974], [0.031, 2.566, 15.163], [-8.736, 9.531, 15.301], [-5.782, 7.029, 15.583], [-6.73, 13.184, 15.637], [-5.648, 11.196, 15.852], [-3.311, 7.722, 16.25], [-0.156, 4.489, 16.207], [-5.212, 9.06, 16.287], [-8.66, 14.016, 16.132], [-0.967, 7.433, 16.383], [1.198, 1.192, 16.658], [-8.336, 16.015, 16.732], [-2.175, 9.509, 16.824], [-4.074, 5.25, 16.811], [-7.226, 8.328, 17.067], [-1.08, 2.325, 17.066], [-10.39, 10.738, 17.067], [-8.161, 10.388, 17.245], [-2.064, 4.327, 17.347], [1.378, 5.188, 17.643], [-6.975, 12.233, 17.845], [-0.696, 6.052, 18.124], [-3.896, 9.181, 18.202], [2.313, 3.186, 17.966], [-3.661, 6.876, 18.368], [-9.458, 12.75, 17.768], [-4.863, 11.267, 17.979], [-5.793, 8.033, 18.788], [0.471, 1.999, 18.602], [-5.575, 5.744, 18.889], [-11.629, 12.115, 18.794], [-8.736, 9.054, 18.976], [-2.592, 2.825, 18.988], [-0.49, 7.879, 19.408], [-6.661, 14.134, 19.187], [-7.469, 10.798, 19.653], [-1.327, 4.558, 19.666], [-2.241, 6.612, 20.095], [-8.41, 12.836, 19.853], [-5.413, 9.879, 20.059], [0.796, 3.712, 19.997], [-3.126, 9.572, 20.32], [3.11, 3.443, 20.044], [-4.235, 11.756, 20.72], [1.98, 5.535, 20.644], [-6.13, 7.327, 20.884], [0.106, 1.191, 20.657], [-9.36, 10.565, 20.839], [-3.119, 4.346, 20.979], [-4.066, 6.426, 21.372], [-10.318, 12.655, 21.04], [-6.973, 13.425, 21.556], [-0.71, 7.213, 21.702], [-2.766, 8.168, 22.06], [-9.043, 14.423, 21.751], [-5.991, 11.377, 22.043], [0.273, 5.165, 22.087], [-5.743, 9.112, 22.209], [0.458, 2.902, 22.079], [-7.904, 10.232, 22.574], [-1.631, 4.021, 22.635], [-7.646, 7.95, 22.83], [-1.416, 1.725, 22.709], [-10.916, 11.178, 22.699], [-4.637, 4.911, 22.964], [-2.535, 10.039, 23.28], [3.636, 3.795, 23.01], [-9.635, 12.927, 23.368], [-3.369, 6.675, 23.682], [-4.295, 8.764, 23.978], [1.904, 2.535, 23.747], [-7.573, 12.013, 23.912], [-1.288, 5.751, 24.05], [-5.284, 11.762, 24.164], [1.024, 5.513, 24.179], [-6.395, 13.928, 24.463], [-0.08, 7.622, 24.683], [-8.279, 9.534, 24.666], [-1.982, 3.265, 24.701], [-11.498, 12.734, 24.607], [-5.206, 6.431, 24.958], [-6.188, 8.57, 25.135], [0.064, 2.324, 25.071], [-9.052, 15.533, 25.353], [-2.849, 9.344, 25.649]]}, "structure_relaxed_in_r2scan": {"lattice_angstrom": [[4.154, 4.154, 0.0], [-12.462, 12.462, 0.0], [0.066, 3.863, 39.935]], "species": ["Ni", "Ni", "Ni", "Ni", "P", "P", "P", "P", "Ni", "Ni", "Ni", "Ni", "Ni", "P", "P", "Ni", "P", "Ni", "Ni", "Ni", "P", "P", "P", "Ni", "P", "Ni", "P", "In", "In", "Ni", "In", "In", "In", "As", "As", "As", "As", "As", "As", "Ga", "Ga", "Ga", "Ga", "Ga", "Ga", "As", "As", "As", "As", "As", "As", "In", "In", "In", "In", "In", "In", "As", "As", "As", "As", "As", "As", "Ga", "Ga", "Ga", "Ga", "Ga", "Ga", "As", "As", "As", "As", "As", "As", "In", "In", "In", "In", "In", "In", "As", "As", "As", "As", "As", "As", "Ga", "Ga", "Ga", "Ga", "Ga", "Ga", "As", "As", "As", "As", "As", "As", "In", "In", "In", "In", "In", "In", "As", "As", "As", "As", "As", "As", "Ga", "Ga", "Ga", "Ga", "Ga", "Ga", "As", "As", "As", "As", "As", "As", "In", "In", "In", "In", "In", "In", "P", "P", "P", "P", "Ni", "Ni", "P", "Ni", "Ni", "Ni", "P", "Ni", "P", "Ni", "P", "P", "Ni", "Ni", "Ni", "Ni", "P", "P", "P", "Ni", "Ni", "Ni", "Ni", "P", "P", "P", "P", "P", "Ni", "Ni", "Ni", "Ni", "P", "P", "P", "P", "Ni", "Ni", "Ni", "Ni", "P", "P", "P", "P", "Ni", "Ni", "Ni", "Ni", "P", "P", "P", "P", "Ni", "Ni", "Ni", "Ni", "P", "P", "P", "P", "Ni", "Ni", "Ni", "Ni", "P", "P", "P", "P", "Ni", "Ni", "Ni", "Ni", "P", "P", "P", "P", "Ni", "Ni", "Ni", "Ni", "P", "P", "P", "P"], "cartesian_positions_angstrom": [[-11.068, 12.504, -14.099], [-4.934, 6.434, -14.043], [-8.079, 9.653, -14.083], [-1.836, 3.344, -13.888], [-3.907, 11.584, -13.973], [2.365, 5.231, -13.792], [-5.939, 12.719, -13.564], [0.374, 6.44, -13.143], [-5.648, 10.36, -13.312], [0.664, 3.854, -13.103], [-2.716, 7.365, -13.151], [-8.878, 13.441, -13.208], [-3.047, 9.814, -12.98], [-4.64, 8.288, -12.79], [1.503, 1.745, -12.464], [-3.447, 4.504, -12.453], [-7.733, 15.231, -12.549], [-6.69, 8.158, -12.401], [-9.67, 10.714, -12.475], [-0.356, 0.527, -12.208], [-1.405, 8.677, -11.827], [-7.492, 10.148, -12.001], [-1.351, 3.962, -11.812], [-7.057, 12.405, -11.74], [2.001, 3.811, -11.248], [0.252, 5.28, -11.161], [-9.168, 12.577, -11.157], [-2.215, 6.386, -10.663], [-6.293, 6.602, -10.412], [-10.355, 14.237, -10.276], [-6.257, 14.278, -10.032], [-1.739, 2.132, -10.067], [-6.304, 10.979, -9.769], [-0.033, 6.162, -8.863], [-4.146, 6.318, -8.815], [-8.541, 14.563, -8.721], [-4.062, 10.434, -8.608], [0.368, 2.006, -8.633], [-8.394, 10.38, -8.362], [-8.267, 8.282, -7.128], [-8.405, 12.573, -7.217], [-4.124, 4.18, -7.464], [-4.081, 8.285, -7.314], [-0.053, -0.026, -7.296], [0.035, 4.115, -7.352], [-6.267, 12.462, -5.891], [-10.463, 12.461, -5.877], [-2.004, 8.309, -5.975], [-6.141, 8.302, -5.897], [2.053, 4.179, -5.909], [-2.079, 4.146, -6.002], [-6.231, 10.385, -4.323], [-10.385, 10.385, -4.323], [-2.077, 6.231, -4.323], [-6.231, 6.231, -4.323], [2.077, 2.077, -4.323], [-2.077, 2.077, -4.323], [-4.154, 10.385, -2.726], [-8.308, 10.385, -2.726], [0.0, 6.231, -2.726], [-4.154, 6.231, -2.726], [-8.308, 14.54, -2.726], [0.0, 2.077, -2.726], [-8.308, 8.308, -1.363], [-8.308, 12.462, -1.363], [-4.154, 4.154, -1.363], [-4.154, 8.308, -1.363], [0.0, 0.0, -1.363], [0.0, 4.154, -1.363], [-6.231, 12.462, 0.0], [-10.385, 12.462, 0.0], [-2.077, 8.308, 0.0], [-6.231, 8.308, 0.0], [2.077, 4.154, 0.0], [-2.077, 4.154, 0.0], [-6.231, 10.385, 1.597], [-10.385, 10.385, 1.597], [-2.077, 6.231, 1.597], [-6.231, 6.231, 1.597], [2.077, 2.077, 1.597], [-2.077, 2.077, 1.597], [-4.154, 10.385, 3.195], [-8.308, 10.385, 3.195], [0.0, 6.231, 3.195], [-4.154, 6.231, 3.195], [-8.308, 14.54, 3.195], [0.0, 2.077, 3.195], [-8.308, 8.308, 4.557], [-8.308, 12.462, 4.557], [-4.154, 4.154, 4.557], [-4.154, 8.308, 4.557], [0.0, 0.0, 4.557], [0.0, 4.154, 4.557], [-6.247, 12.48, 5.916], [-10.389, 12.471, 5.923], [-2.069, 8.282, 5.916], [-6.234, 8.336, 5.91], [2.079, 4.147, 5.936], [-2.072, 4.127, 5.925], [-6.212, 6.236, 7.456], [-6.305, 10.414, 7.519], [-2.038, 6.199, 7.519], [-6.295, 14.552, 7.524], [-2.033, 2.063, 7.555], [-10.388, 14.534, 7.549], [-4.155, 10.432, 9.01], [-4.151, 6.249, 9.072], [-8.392, 10.409, 9.122], [0.032, 6.158, 9.138], [-8.336, 14.579, 9.183], [0.032, 2.025, 9.196], [-4.213, 8.384, 10.353], [-4.15, 4.142, 10.38], [-4.197, 12.448, 10.438], [-8.381, 12.489, 10.503], [0.107, 4.087, 10.572], [4.129, 4.145, 10.652], [-2.124, 8.351, 11.694], [-2.078, 4.037, 11.731], [-6.241, 8.516, 11.743], [-6.306, 12.322, 11.798], [-10.392, 12.557, 12.03], [2.12, 4.054, 12.128], [-6.105, 6.348, 13.124], [-1.998, 6.189, 13.124], [-10.04, 10.282, 13.243], [-1.974, 2.138, 13.572], [-6.814, 10.408, 13.654], [-10.123, 14.462, 13.987], [-3.919, 6.225, 14.8], [-0.113, 6.206, 14.773], [-3.732, 11.759, 14.95], [0.005, 2.59, 15.144], [-8.765, 9.568, 15.293], [-5.825, 7.046, 15.536], [-6.731, 13.208, 15.655], [-5.646, 11.196, 15.878], [-3.333, 7.763, 16.271], [-0.168, 4.531, 16.193], [-5.259, 9.048, 16.251], [-8.702, 13.961, 16.12], [-0.987, 7.463, 16.369], [1.116, 1.157, 16.672], [-8.404, 15.974, 16.7], [-2.169, 9.544, 16.808], [-4.077, 5.29, 16.8], [-7.23, 8.342, 17.084], [-1.08, 2.37, 17.046], [-10.39, 10.828, 17.082], [-8.161, 10.394, 17.239], [-2.053, 4.359, 17.348], [1.433, 5.143, 17.581], [-6.998, 12.252, 17.848], [-0.69, 6.057, 18.098], [-3.912, 9.195, 18.193], [2.296, 3.084, 18.014], [-3.659, 6.889, 18.372], [-9.544, 12.91, 17.866], [-4.891, 11.291, 17.988], [-5.79, 8.034, 18.795], [0.39, 1.976, 18.635], [-5.556, 5.746, 18.875], [-11.731, 12.115, 18.757], [-8.714, 9.061, 18.993], [-2.567, 2.818, 18.961], [-0.467, 7.865, 19.415], [-6.643, 14.174, 19.181], [-7.465, 10.827, 19.641], [-1.292, 4.556, 19.664], [-2.219, 6.592, 20.075], [-8.389, 12.866, 19.875], [-5.403, 9.894, 20.062], [0.813, 3.638, 20.045], [-3.116, 9.564, 20.305], [3.102, 3.393, 20.074], [-4.221, 11.76, 20.721], [1.951, 5.502, 20.625], [-6.107, 7.305, 20.861], [0.086, 1.125, 20.7], [-9.345, 10.58, 20.841], [-3.088, 4.328, 20.979], [-4.02, 6.397, 21.37], [-10.285, 12.651, 21.088], [-6.94, 13.431, 21.553], [-0.694, 7.217, 21.679], [-2.75, 8.15, 22.046], [-9.006, 14.415, 21.783], [-5.96, 11.364, 22.051], [0.259, 5.14, 22.09], [-5.722, 9.098, 22.2], [0.446, 2.866, 22.116], [-7.873, 10.22, 22.548], [-1.618, 3.987, 22.642], [-7.594, 7.943, 22.814], [-1.434, 1.7, 22.693], [-10.89, 11.166, 22.728], [-4.617, 4.908, 22.974], [-2.503, 10.019, 23.275], [3.671, 3.791, 23.013], [-9.619, 12.909, 23.387], [-3.319, 6.664, 23.688], [-4.272, 8.743, 23.964], [1.932, 2.495, 23.764], [-7.53, 12.005, 23.884], [-1.256, 5.7, 24.082], [-5.247, 11.73, 24.17], [1.045, 5.459, 24.183], [-6.345, 13.896, 24.464], [-0.058, 7.568, 24.682], [-8.253, 9.5, 24.618], [-1.988, 3.211, 24.698], [-11.471, 12.67, 24.66], [-5.165, 6.39, 24.965], [-6.176, 8.525, 25.129], [0.08, 2.266, 25.097], [-9.015, 15.483, 25.338], [-2.822, 9.346, 25.616]]}}, {"contact_face": "(001)", "contact_strains_percent": [4.8, -1.2], "area_angstrom2": 103.5, "formula": "As48Ga24In30Ni48P46", "electron_barrier_eV": 0.05, "hole_barrier_eV": 0.47, "interface_energy_J_per_m2": 1.11, "rough_electron_barriers_at_the_semiconductors_upper_and_lower_faces_from_the_field_in_its_middle_eV": [0.12, -0.03], "k_mesh": [4, 2, 1], "largest_force_eV_per_angstrom": 0.038, "relaxation_settled": true, "thickest_mixed_layer_angstrom": 0.0, "contact_atoms": 94, "contact_atoms_over_3.6_angstrom_from_the_semiconductors": 59, "structure_from_the_learned_potential": {"lattice_angstrom": [[8.308, 0.0, 0.0], [0.0, 12.462, 0.0], [-1.01, -1.765, 37.377]], "species": ["P", "P", "P", "P", "P", "P", "P", "P", "P", "P", "P", "P", "Ni", "Ni", "Ni", "Ni", "Ni", "Ni", "Ni", "Ni", "Ni", "Ni", "Ni", "Ni", "P", "P", "P", "P", "P", "In", "In", "In", "In", "In", "In", "As", "As", "As", "As", "As", "As", "Ga", "Ga", "Ga", "Ga", "Ga", "Ga", "As", "As", "As", "As", "As", "As", "In", "In", "In", "In", "In", "In", "As", "As", "As", "As", "As", "As", "Ga", "Ga", "Ga", "Ga", "Ga", "Ga", "As", "As", "As", "As", "As", "As", "In", "In", "In", "In", "In", "In", "As", "As", "As", "As", "As", "As", "Ga", "Ga", "Ga", "Ga", "Ga", "Ga", "As", "As", "As", "As", "As", "As", "In", "In", "In", "In", "In", "In", "As", "As", "As", "As", "As", "As", "Ga", "Ga", "Ga", "Ga", "Ga", "Ga", "As", "As", "As", "As", "As", "As", "In", "In", "In", "In", "In", "In", "P", "P", "P", "P", "P", "Ni", "Ni", "Ni", "Ni", "Ni", "Ni", "Ni", "Ni", "Ni", "Ni", "Ni", "Ni", "P", "P", "P", "P", "P", "P", "P", "P", "P", "P", "P", "P", "Ni", "Ni", "Ni", "Ni", "Ni", "Ni", "Ni", "Ni", "Ni", "Ni", "Ni", "Ni", "P", "P", "P", "P", "P", "P", "P", "P", "P", "P", "P", "P", "Ni", "Ni", "Ni", "Ni", "Ni", "Ni", "Ni", "Ni", "Ni", "Ni", "Ni", "Ni"], "cartesian_positions_angstrom": [[2.021, 6.695, -14.837], [7.496, 4.683, -14.788], [4.735, 8.8, -14.765], [2.139, 0.34, -14.655], [4.791, 2.497, -14.741], [7.443, 11.286, -14.558], [2.097, 9.466, -13.695], [4.95, 5.47, -13.676], [7.287, 8.032, -13.672], [7.784, 1.313, -13.626], [1.837, 3.845, -13.626], [4.706, 12.037, -13.519], [3.955, 3.569, -13.0], [0.005, 9.958, -13.058], [2.887, 5.886, -12.96], [4.259, 9.882, -12.926], [1.572, 1.675, -12.949], [7.092, 5.894, -12.922], [1.037, 7.525, -13.018], [7.933, 3.494, -12.914], [2.43, 11.546, -12.876], [5.764, 1.747, -12.936], [5.162, 7.562, -12.766], [6.874, 12.015, -12.457], [0.804, 5.316, -12.079], [6.294, 9.612, -12.045], [3.05, 7.998, -11.906], [5.913, 3.734, -11.855], [0.737, 12.341, -11.775], [6.123, 6.208, -10.491], [2.335, 10.367, -10.452], [2.018, 2.028, -10.44], [6.21, 1.491, -10.286], [2.027, 6.318, -10.008], [6.384, 10.94, -9.891], [4.093, 1.987, -8.747], [8.288, 2.118, -8.738], [4.219, 6.164, -8.644], [8.122, 6.321, -8.65], [4.192, 10.406, -8.592], [0.269, 10.4, -8.652], [0.097, 0.054, -7.316], [8.241, 4.173, -7.33], [8.311, 8.366, -7.263], [4.132, 12.48, -7.237], [4.127, 4.054, -7.314], [4.18, 8.288, -7.284], [6.277, 0.005, -5.955], [6.194, 4.14, -5.933], [6.237, 8.319, -5.915], [2.094, 12.476, -5.876], [2.037, 4.151, -5.961], [2.096, 8.295, -5.926], [6.231, 10.385, -4.323], [6.231, 2.077, -4.323], [6.231, 6.231, -4.323], [2.077, 10.385, -4.323], [2.077, 2.077, -4.323], [2.077, 6.231, -4.323], [0.0, 10.385, -2.726], [8.308, 2.077, -2.726], [8.308, 6.231, -2.726], [4.154, 10.385, -2.726], [4.154, 2.077, -2.726], [4.154, 6.231, -2.726], [0.0, 0.0, -1.363], [8.308, 4.154, -1.363], [8.308, 8.308, -1.363], [4.154, 12.462, -1.363], [4.154, 4.154, -1.363], [4.154, 8.308, -1.363], [6.231, 0.0, 0.0], [6.231, 4.154, 0.0], [6.231, 8.308, 0.0], [2.077, 12.462, 0.0], [2.077, 4.154, 0.0], [2.077, 8.308, 0.0], [6.231, 10.385, 1.597], [6.231, 2.077, 1.597], [6.231, 6.231, 1.597], [2.077, 10.385, 1.597], [2.077, 2.077, 1.597], [2.077, 6.231, 1.597], [0.0, 10.385, 3.195], [8.308, 2.077, 3.195], [8.308, 6.231, 3.195], [4.154, 10.385, 3.195], [4.154, 2.077, 3.195], [4.154, 6.231, 3.195], [0.0, 0.0, 4.557], [8.308, 4.154, 4.557], [8.308, 8.308, 4.557], [4.154, 12.462, 4.557], [4.154, 4.154, 4.557], [4.154, 8.308, 4.557], [6.232, 0.002, 5.938], [6.226, 4.133, 5.916], [6.233, 8.31, 5.949], [2.078, 12.45, 5.919], [2.083, 4.158, 5.904], [2.073, 8.299, 5.929], [2.12, 2.082, 7.484], [6.214, 6.198, 7.514], [2.084, 6.215, 7.52], [2.025, 10.377, 7.524], [6.218, 2.08, 7.549], [6.24, 10.399, 7.556], [0.053, 2.109, 9.069], [-0.005, 6.158, 9.096], [4.112, 10.388, 9.099], [4.151, 6.178, 9.14], [4.135, 2.094, 9.155], [8.304, 10.413, 9.192], [8.272, 8.223, 10.423], [4.097, 8.299, 10.419], [0.1, 4.109, 10.51], [4.073, 12.446, 10.484], [4.176, 4.141, 10.587], [0.03, 0.128, 10.509], [2.039, 8.218, 11.767], [6.171, 8.32, 11.796], [6.181, 0.052, 11.747], [6.344, 4.036, 11.861], [2.103, 4.088, 12.058], [2.078, 0.151, 11.982], [1.383, 10.363, 13.113], [6.823, 10.449, 13.206], [6.319, 6.211, 13.308], [2.157, 6.266, 13.577], [5.857, 1.973, 13.506], [2.378, 2.111, 13.918], [8.182, 6.9, 15.15], [5.024, 4.877, 15.139], [7.854, 1.228, 15.16], [5.438, 10.991, 15.29], [2.302, 9.53, 15.324], [4.41, 2.776, 15.582], [2.058, 7.331, 15.977], [7.569, 11.558, 16.138], [6.312, 7.472, 16.265], [0.322, 2.996, 16.348], [1.45, 0.636, 16.122], [3.418, 11.394, 16.228], [3.122, 5.083, 16.194], [0.2, 8.969, 16.21], [7.067, 5.042, 16.128], [4.314, 9.065, 16.217], [5.697, 0.706, 16.128], [0.93, 5.233, 16.78], [3.546, 1.09, 16.82], [6.48, 9.583, 16.867], [6.464, 2.907, 16.787], [4.135, 6.945, 16.911], [1.256, 10.955, 16.898], [3.857, 3.58, 17.652], [1.126, 7.924, 17.971], [6.559, 12.447, 18.001], [1.096, 1.79, 17.988], [6.55, 6.113, 18.013], [3.923, 10.225, 18.071], [5.773, 3.913, 18.731], [0.242, 12.228, 18.894], [3.196, 8.238, 18.692], [1.76, 3.948, 18.478], [4.436, 12.309, 18.69], [7.326, 8.187, 18.745], [3.129, 1.902, 19.035], [6.049, 10.389, 18.974], [0.374, 6.04, 18.981], [7.377, 1.988, 18.973], [1.9, 10.355, 19.041], [4.579, 6.168, 19.045], [5.281, 1.674, 19.812], [8.134, 10.006, 19.878], [2.505, 5.696, 19.788], [2.282, 12.449, 19.931], [5.155, 8.281, 19.85], [7.792, 4.106, 19.794], [5.238, 4.812, 20.754], [8.02, 0.811, 20.849], [2.472, 9.006, 20.8], [2.296, 3.275, 20.641], [5.161, 11.372, 20.797], [7.79, 7.222, 20.788], [0.298, 2.897, 21.592], [3.098, 11.163, 21.621], [5.69, 6.897, 21.575], [4.351, 2.788, 21.568], [7.321, 11.239, 21.646], [1.611, 6.919, 21.549], [5.896, 0.818, 21.882], [0.231, 9.058, 21.974], [3.172, 4.974, 21.908], [1.627, 0.663, 22.073], [4.461, 9.118, 21.922], [7.214, 4.971, 21.872]]}, "structure_relaxed_in_r2scan": {"lattice_angstrom": [[8.308, 0.0, 0.0], [0.0, 12.462, 0.0], [-0.944, -1.784, 37.396]], "species": ["P", "P", "P", "P", "P", "P", "P", "P", "P", "P", "P", "P", "Ni", "Ni", "Ni", "Ni", "Ni", "Ni", "Ni", "Ni", "Ni", "Ni", "Ni", "Ni", "P", "P", "P", "P", "P", "In", "In", "In", "In", "In", "In", "As", "As", "As", "As", "As", "As", "Ga", "Ga", "Ga", "Ga", "Ga", "Ga", "As", "As", "As", "As", "As", "As", "In", "In", "In", "In", "In", "In", "As", "As", "As", "As", "As", "As", "Ga", "Ga", "Ga", "Ga", "Ga", "Ga", "As", "As", "As", "As", "As", "As", "In", "In", "In", "In", "In", "In", "As", "As", "As", "As", "As", "As", "Ga", "Ga", "Ga", "Ga", "Ga", "Ga", "As", "As", "As", "As", "As", "As", "In", "In", "In", "In", "In", "In", "As", "As", "As", "As", "As", "As", "Ga", "Ga", "Ga", "Ga", "Ga", "Ga", "As", "As", "As", "As", "As", "As", "In", "In", "In", "In", "In", "In", "P", "P", "P", "P", "P", "Ni", "Ni", "Ni", "Ni", "Ni", "Ni", "Ni", "Ni", "Ni", "Ni", "Ni", "Ni", "P", "P", "P", "P", "P", "P", "P", "P", "P", "P", "P", "P", "Ni", "Ni", "Ni", "Ni", "Ni", "Ni", "Ni", "Ni", "Ni", "Ni", "Ni", "Ni", "P", "P", "P", "P", "P", "P", "P", "P", "P", "P", "P", "P", "Ni", "Ni", "Ni", "Ni", "Ni", "Ni", "Ni", "Ni", "Ni", "Ni", "Ni", "Ni"], "cartesian_positions_angstrom": [[1.906, 6.784, -14.87], [7.456, 4.626, -14.816], [4.747, 8.75, -14.762], [2.143, 0.36, -14.665], [4.753, 2.522, -14.726], [7.403, 11.24, -14.555], [2.002, 9.519, -13.66], [4.898, 5.436, -13.711], [7.19, 7.953, -13.679], [7.774, 1.316, -13.546], [1.809, 3.852, -13.61], [4.705, 11.986, -13.41], [3.942, 3.57, -12.953], [-0.146, 9.808, -13.108], [2.829, 5.901, -13.052], [4.161, 9.825, -12.925], [1.574, 1.721, -12.97], [7.052, 5.874, -12.981], [0.964, 7.488, -12.977], [7.893, 3.507, -12.934], [2.421, 11.625, -12.834], [5.699, 1.668, -12.947], [5.086, 7.502, -12.816], [6.888, 11.961, -12.422], [0.761, 5.318, -12.088], [6.196, 9.656, -12.019], [2.994, 7.936, -11.908], [5.889, 3.615, -11.786], [0.741, 12.462, -11.733], [6.074, 6.212, -10.559], [2.363, 10.442, -10.491], [2.106, 2.177, -10.5], [6.216, 1.444, -10.262], [2.001, 6.297, -9.996], [6.382, 10.954, -9.86], [4.11, 1.982, -8.717], [8.34, 2.126, -8.775], [4.214, 6.152, -8.646], [8.073, 6.303, -8.667], [4.183, 10.398, -8.576], [0.296, 10.39, -8.673], [0.126, 0.061, -7.346], [8.243, 4.157, -7.344], [8.302, 8.351, -7.288], [4.143, 12.473, -7.223], [4.142, 4.051, -7.303], [4.174, 8.27, -7.284], [6.303, 0.004, -5.959], [6.205, 4.142, -5.926], [6.237, 8.32, -5.916], [2.099, 12.474, -5.872], [2.038, 4.152, -5.962], [2.085, 8.294, -5.93], [6.231, 10.385, -4.323], [6.231, 2.077, -4.323], [6.231, 6.231, -4.323], [2.077, 10.385, -4.323], [2.077, 2.077, -4.323], [2.077, 6.231, -4.323], [0.0, 10.385, -2.726], [8.308, 2.077, -2.726], [8.308, 6.231, -2.726], [4.154, 10.385, -2.726], [4.154, 2.077, -2.726], [4.154, 6.231, -2.726], [0.0, 0.0, -1.363], [8.308, 4.154, -1.363], [8.308, 8.308, -1.363], [4.154, 12.462, -1.363], [4.154, 4.154, -1.363], [4.154, 8.308, -1.363], [6.231, 0.0, 0.0], [6.231, 4.154, 0.0], [6.231, 8.308, 0.0], [2.077, 12.462, 0.0], [2.077, 4.154, 0.0], [2.077, 8.308, 0.0], [6.231, 10.385, 1.597], [6.231, 2.077, 1.597], [6.231, 6.231, 1.597], [2.077, 10.385, 1.597], [2.077, 2.077, 1.597], [2.077, 6.231, 1.597], [0.0, 10.385, 3.195], [8.308, 2.077, 3.195], [8.308, 6.231, 3.195], [4.154, 10.385, 3.195], [4.154, 2.077, 3.195], [4.154, 6.231, 3.195], [0.0, 0.0, 4.557], [8.308, 4.154, 4.557], [8.308, 8.308, 4.557], [4.154, 12.462, 4.557], [4.154, 4.154, 4.557], [4.154, 8.308, 4.557], [6.232, 0.011, 5.937], [6.225, 4.142, 5.911], [6.233, 8.311, 5.947], [2.078, 12.459, 5.914], [2.083, 4.167, 5.901], [2.072, 8.31, 5.929], [2.129, 2.091, 7.483], [6.21, 6.2, 7.523], [2.082, 6.223, 7.524], [2.027, 10.393, 7.528], [6.22, 2.094, 7.551], [6.252, 10.403, 7.554], [0.058, 2.122, 9.06], [-0.006, 6.164, 9.098], [4.122, 10.403, 9.088], [4.144, 6.193, 9.144], [4.14, 2.102, 9.154], [8.308, 10.436, 9.199], [8.271, 8.234, 10.425], [4.092, 8.321, 10.418], [0.1, 4.111, 10.521], [4.108, 12.452, 10.483], [4.159, 4.152, 10.595], [0.029, 0.16, 10.527], [2.046, 8.209, 11.775], [6.163, 8.355, 11.777], [6.187, 0.108, 11.782], [6.334, 4.049, 11.849], [2.091, 4.06, 12.075], [2.11, 0.174, 11.955], [1.398, 10.393, 13.082], [6.872, 10.469, 13.201], [6.384, 6.238, 13.281], [2.132, 6.236, 13.594], [5.832, 2.046, 13.58], [2.47, 2.06, 13.952], [8.206, 6.932, 15.104], [5.167, 4.874, 15.171], [7.804, 1.26, 15.208], [5.416, 11.014, 15.248], [2.316, 9.554, 15.311], [4.4, 2.859, 15.69], [2.063, 7.398, 15.947], [7.576, 11.566, 16.058], [6.359, 7.561, 16.204], [0.14, 2.917, 16.554], [1.419, 0.638, 16.111], [3.393, 11.408, 16.24], [3.208, 5.183, 16.118], [0.219, 9.016, 16.25], [7.201, 5.154, 16.21], [4.33, 9.11, 16.198], [5.67, 0.679, 16.135], [1.06, 4.98, 16.788], [3.526, 1.098, 16.771], [6.492, 9.652, 16.835], [6.316, 3.123, 16.89], [4.169, 7.02, 16.813], [1.245, 10.966, 16.876], [3.67, 3.877, 17.83], [1.151, 7.916, 17.978], [6.591, 12.352, 17.994], [1.162, 1.699, 18.021], [6.503, 6.27, 17.973], [3.854, 10.187, 18.085], [5.55, 3.621, 18.975], [0.338, 12.245, 18.882], [3.185, 8.109, 18.87], [1.49, 3.767, 18.821], [4.414, 12.321, 18.585], [7.354, 8.198, 18.837], [3.211, 1.971, 19.0], [5.954, 10.329, 18.953], [0.288, 5.983, 18.841], [7.453, 1.996, 19.044], [1.829, 10.228, 19.012], [4.493, 5.944, 18.827], [5.352, 1.539, 19.796], [8.065, 10.116, 19.877], [2.415, 5.916, 19.726], [2.42, 12.374, 19.836], [5.206, 8.225, 19.846], [7.68, 4.119, 19.804], [5.123, 4.935, 20.791], [8.023, 0.77, 20.873], [2.421, 9.072, 20.883], [2.339, 2.979, 20.822], [5.248, 11.1, 20.921], [7.903, 7.1, 20.811], [0.26, 2.894, 21.586], [3.117, 11.215, 21.597], [5.825, 7.063, 21.664], [4.474, 2.775, 21.52], [7.413, 11.207, 21.784], [1.715, 6.96, 21.608], [5.887, 0.708, 21.884], [0.257, 9.012, 21.977], [3.117, 4.889, 21.898], [1.701, 0.792, 21.991], [4.449, 9.16, 21.989], [7.134, 4.952, 21.87]]}}, {"contact_face": "(110)", "contact_strains_percent": [3.9, -1.2], "area_angstrom2": 103.5, "formula": "As48Ga24In30Ni49P50", "electron_barrier_eV": -0.1, "hole_barrier_eV": 0.62, "interface_energy_J_per_m2": 1.15, "rough_electron_barriers_at_the_semiconductors_upper_and_lower_faces_from_the_field_in_its_middle_eV": [-0.04, -0.16], "k_mesh": [4, 2, 1], "largest_force_eV_per_angstrom": 0.101, "relaxation_settled": true, "thickest_mixed_layer_angstrom": 0.0, "contact_atoms": 99, "contact_atoms_over_3.6_angstrom_from_the_semiconductors": 67, "structure_from_the_learned_potential": {"lattice_angstrom": [[8.308, 0.0, 0.0], [0.0, 12.462, 0.0], [-1.362, 1.175, 38.176]], "species": ["P", "P", "Ni", "Ni", "Ni", "Ni", "P", "P", "P", "Ni", "Ni", "P", "Ni", "Ni", "Ni", "P", "Ni", "P", "Ni", "Ni", "P", "Ni", "Ni", "P", "P", "P", "P", "Ni", "In", "In", "In", "In", "In", "In", "As", "As", "As", "As", "As", "As", "Ga", "Ga", "Ga", "Ga", "Ga", "Ga", "As", "As", "As", "As", "As", "As", "In", "In", "In", "In", "In", "In", "As", "As", "As", "As", "As", "As", "Ga", "Ga", "Ga", "Ga", "Ga", "Ga", "As", "As", "As", "As", "As", "As", "In", "In", "In", "In", "In", "In", "As", "As", "As", "As", "As", "As", "Ga", "Ga", "Ga", "Ga", "Ga", "Ga", "As", "As", "As", "As", "As", "As", "In", "In", "In", "In", "In", "In", "As", "As", "As", "As", "As", "As", "Ga", "Ga", "Ga", "Ga", "Ga", "Ga", "As", "As", "As", "As", "As", "As", "In", "In", "In", "In", "In", "In", "P", "P", "P", "P", "P", "Ni", "P", "P", "Ni", "Ni", "P", "P", "Ni", "Ni", "Ni", "Ni", "P", "Ni", "Ni", "P", "Ni", "P", "P", "P", "Ni", "Ni", "Ni", "Ni", "P", "P", "P", "P", "P", "Ni", "Ni", "Ni", "Ni", "P", "P", "P", "P", "Ni", "Ni", "Ni", "Ni", "P", "P", "P", "P", "Ni", "Ni", "Ni", "Ni", "P", "P", "P", "P", "Ni", "Ni", "Ni", "Ni", "P", "P", "P", "P", "Ni", "Ni", "Ni", "Ni", "P", "P"], "cartesian_positions_angstrom": [[6.055, 3.504, -14.555], [6.055, 9.734, -14.519], [3.964, 9.046, -14.1], [3.987, 2.856, -14.135], [8.119, 2.75, -14.166], [8.078, 8.962, -14.063], [2.483, 1.147, -14.01], [2.547, 7.346, -13.996], [5.04, 0.288, -13.368], [3.132, 11.557, -13.426], [2.851, 5.156, -13.352], [4.742, 6.738, -13.335], [7.073, 11.298, -13.344], [7.01, 5.047, -13.303], [0.694, 6.586, -13.033], [0.947, 10.721, -13.169], [0.593, 0.51, -12.848], [0.678, 4.386, -12.816], [1.95, 2.732, -12.636], [5.75, 8.742, -12.433], [3.782, 9.886, -12.108], [5.646, 2.22, -12.485], [1.708, 8.786, -12.269], [3.876, 3.608, -12.046], [7.814, 8.107, -11.94], [6.855, 0.415, -11.775], [6.174, 4.187, -11.438], [4.448, 5.629, -11.417], [6.206, 10.536, -10.528], [2.117, 6.7, -10.631], [1.761, 1.655, -10.436], [6.496, 6.599, -10.18], [2.066, 10.019, -10.031], [6.161, 2.13, -9.829], [4.18, 6.251, -8.853], [4.245, 10.452, -8.645], [8.193, 10.417, -8.694], [0.256, 6.259, -8.687], [3.872, 1.992, -8.684], [0.043, 2.078, -8.502], [-0.04, -0.032, -7.231], [8.339, 4.22, -7.244], [8.351, 8.318, -7.301], [4.1, 12.474, -7.23], [4.11, 4.151, -7.394], [4.207, 8.328, -7.344], [6.191, -0.002, -5.904], [6.199, 4.164, -5.979], [6.266, 8.291, -5.948], [2.034, 12.446, -5.894], [2.108, 4.174, -5.921], [2.127, 8.318, -5.949], [6.231, 10.385, -4.323], [6.231, 2.077, -4.323], [6.231, 6.231, -4.323], [2.077, 10.385, -4.323], [2.077, 2.077, -4.323], [2.077, 6.231, -4.323], [0.0, 10.385, -2.726], [8.308, 2.077, -2.726], [8.308, 6.231, -2.726], [4.154, 10.385, -2.726], [4.154, 2.077, -2.726], [4.154, 6.231, -2.726], [0.0, 0.0, -1.363], [8.308, 4.154, -1.363], [8.308, 8.308, -1.363], [4.154, 12.462, -1.363], [4.154, 4.154, -1.363], [4.154, 8.308, -1.363], [6.231, 0.0, 0.0], [6.231, 4.154, 0.0], [6.231, 8.308, 0.0], [2.077, 12.462, 0.0], [2.077, 4.154, 0.0], [2.077, 8.308, 0.0], [6.231, 10.385, 1.597], [6.231, 2.077, 1.597], [6.231, 6.231, 1.597], [2.077, 10.385, 1.597], [2.077, 2.077, 1.597], [2.077, 6.231, 1.597], [0.0, 10.385, 3.195], [8.308, 2.077, 3.195], [8.308, 6.231, 3.195], [4.154, 10.385, 3.195], [4.154, 2.077, 3.195], [4.154, 6.231, 3.195], [0.0, 0.0, 4.557], [8.308, 4.154, 4.557], [8.308, 8.308, 4.557], [4.154, 12.462, 4.557], [4.154, 4.154, 4.557], [4.154, 8.308, 4.557], [6.231, -0.002, 5.921], [6.226, 4.152, 5.927], [6.231, 8.304, 5.938], [2.08, 12.463, 5.906], [2.081, 4.148, 5.922], [2.079, 8.292, 5.941], [2.072, 10.4, 7.502], [2.082, 2.066, 7.51], [6.217, 2.073, 7.52], [6.206, 6.221, 7.532], [2.081, 6.204, 7.54], [6.247, 10.394, 7.526], [0.002, 2.043, 9.097], [8.293, 6.166, 9.121], [4.148, 10.431, 9.101], [0.021, 10.415, 9.127], [4.142, 2.067, 9.133], [4.147, 6.212, 9.178], [0.037, 8.283, 10.394], [4.118, 8.365, 10.44], [-0.005, 4.075, 10.486], [-0.004, 0.03, 10.534], [4.156, 0.008, 10.524], [4.158, 4.104, 10.54], [6.257, 8.411, 11.706], [2.046, 8.369, 11.835], [6.217, 0.018, 11.915], [6.262, 3.929, 11.918], [2.051, 4.12, 11.903], [2.083, 0.023, 11.908], [6.312, 6.24, 13.043], [2.201, 6.272, 13.407], [6.266, 10.366, 13.48], [1.666, 10.426, 13.497], [2.036, 2.075, 13.566], [6.362, 1.915, 13.789], [3.956, 10.194, 14.571], [4.364, 5.694, 14.807], [0.16, 6.956, 14.9], [8.085, 10.64, 15.228], [0.171, 1.702, 15.283], [6.35, 6.392, 15.569], [4.742, 0.776, 15.829], [3.471, 2.732, 15.715], [7.684, 8.609, 16.029], [5.134, 4.096, 16.124], [3.684, 8.881, 16.225], [7.301, 4.383, 16.107], [0.967, 3.586, 16.315], [1.904, 7.626, 16.43], [3.858, 11.292, 16.472], [8.167, 12.416, 16.787], [5.663, 8.061, 16.874], [4.127, 6.324, 16.886], [0.034, 6.13, 16.988], [6.361, 1.234, 17.285], [2.892, 1.107, 17.107], [2.103, 5.491, 17.3], [1.848, 11.675, 17.363], [0.522, 8.647, 17.887], [2.845, 3.43, 17.902], [2.52, 9.617, 18.04], [6.727, 9.425, 18.239], [6.762, 3.293, 18.069], [4.995, 10.911, 18.311], [4.974, 4.762, 18.299], [0.671, 2.684, 18.306], [7.251, 11.59, 18.696], [7.195, 5.489, 18.79], [5.475, 0.522, 19.221], [5.482, 7.056, 18.912], [1.374, 0.75, 19.052], [1.456, 6.984, 19.0], [3.547, 1.633, 19.221], [3.503, 7.953, 19.403], [1.859, 11.031, 19.683], [1.941, 4.793, 19.627], [3.89, 10.166, 20.118], [3.916, 3.89, 20.083], [8.205, 10.075, 20.149], [8.229, 3.922, 20.083], [6.466, 8.54, 20.295], [6.468, 2.303, 20.277], [0.322, 1.659, 20.818], [0.361, 7.874, 20.743], [7.162, -0.064, 20.863], [6.983, 6.28, 20.874], [3.045, 0.081, 20.876], [2.96, 6.303, 20.934], [5.065, 11.68, 21.269], [4.963, 5.413, 21.365], [3.335, 8.526, 21.647], [3.309, 2.283, 21.606], [5.382, 9.453, 22.037], [5.364, 3.178, 22.013], [1.328, 9.399, 22.108], [1.308, 3.157, 22.098], [7.931, 10.908, 22.29], [7.918, 4.769, 22.25], [1.869, 11.725, 22.654], [1.782, 5.499, 22.681], [0.079, 0.714, 22.926], [0.118, 7.053, 22.79], [4.437, 0.775, 22.852], [4.322, 7.01, 22.955], [6.421, 1.73, 23.341], [6.371, 7.867, 23.305]]}, "structure_relaxed_in_r2scan": {"lattice_angstrom": [[8.308, 0.0, 0.0], [0.0, 12.462, 0.0], [-1.47, 1.189, 38.168]], "species": ["P", "P", "Ni", "Ni", "Ni", "Ni", "P", "P", "P", "Ni", "Ni", "P", "Ni", "Ni", "Ni", "P", "Ni", "P", "Ni", "Ni", "P", "Ni", "Ni", "P", "P", "P", "P", "Ni", "In", "In", "In", "In", "In", "In", "As", "As", "As", "As", "As", "As", "Ga", "Ga", "Ga", "Ga", "Ga", "Ga", "As", "As", "As", "As", "As", "As", "In", "In", "In", "In", "In", "In", "As", "As", "As", "As", "As", "As", "Ga", "Ga", "Ga", "Ga", "Ga", "Ga", "As", "As", "As", "As", "As", "As", "In", "In", "In", "In", "In", "In", "As", "As", "As", "As", "As", "As", "Ga", "Ga", "Ga", "Ga", "Ga", "Ga", "As", "As", "As", "As", "As", "As", "In", "In", "In", "In", "In", "In", "As", "As", "As", "As", "As", "As", "Ga", "Ga", "Ga", "Ga", "Ga", "Ga", "As", "As", "As", "As", "As", "As", "In", "In", "In", "In", "In", "In", "P", "P", "P", "P", "P", "Ni", "P", "P", "Ni", "Ni", "P", "P", "Ni", "Ni", "Ni", "Ni", "P", "Ni", "Ni", "P", "Ni", "P", "P", "P", "Ni", "Ni", "Ni", "Ni", "P", "P", "P", "P", "P", "Ni", "Ni", "Ni", "Ni", "P", "P", "P", "P", "Ni", "Ni", "Ni", "Ni", "P", "P", "P", "P", "Ni", "Ni", "Ni", "Ni", "P", "P", "P", "P", "Ni", "Ni", "Ni", "Ni", "P", "P", "P", "P", "Ni", "Ni", "Ni", "Ni", "P", "P"], "cartesian_positions_angstrom": [[6.065, 3.522, -14.54], [6.077, 9.773, -14.545], [3.993, 9.066, -14.098], [3.985, 2.865, -14.118], [8.161, 2.768, -14.223], [8.133, 9.022, -14.126], [2.438, 1.173, -14.05], [2.532, 7.376, -14.004], [4.967, 0.319, -13.366], [3.003, 11.57, -13.398], [2.82, 5.206, -13.332], [4.734, 6.776, -13.339], [7.076, 11.339, -13.355], [6.989, 5.045, -13.237], [0.66, 6.583, -13.095], [0.892, 10.707, -13.009], [0.602, 0.48, -12.812], [0.696, 4.386, -12.897], [1.943, 2.727, -12.632], [5.731, 8.724, -12.435], [3.751, 9.892, -12.093], [5.669, 2.236, -12.502], [1.651, 8.747, -12.274], [3.846, 3.62, -12.02], [7.787, 8.052, -12.01], [6.814, 0.426, -11.773], [6.076, 4.201, -11.402], [4.419, 5.682, -11.416], [6.16, 10.527, -10.574], [2.106, 6.69, -10.686], [1.763, 1.558, -10.475], [6.464, 6.64, -10.157], [2.052, 10.057, -10.064], [6.158, 2.13, -9.832], [4.14, 6.262, -8.834], [4.24, 10.449, -8.635], [8.162, 10.419, -8.71], [0.265, 6.237, -8.703], [3.858, 1.971, -8.685], [0.056, 2.078, -8.521], [-0.046, -0.029, -7.244], [8.343, 4.205, -7.251], [8.355, 8.317, -7.32], [4.101, 12.466, -7.227], [4.107, 4.144, -7.41], [4.206, 8.329, -7.345], [6.191, 0.001, -5.896], [6.197, 4.16, -5.977], [6.27, 8.291, -5.944], [2.028, 12.446, -5.888], [2.109, 4.171, -5.916], [2.124, 8.32, -5.945], [6.231, 10.385, -4.323], [6.231, 2.077, -4.323], [6.231, 6.231, -4.323], [2.077, 10.385, -4.323], [2.077, 2.077, -4.323], [2.077, 6.231, -4.323], [0.0, 10.385, -2.726], [8.308, 2.077, -2.726], [8.308, 6.231, -2.726], [4.154, 10.385, -2.726], [4.154, 2.077, -2.726], [4.154, 6.231, -2.726], [0.0, 0.0, -1.363], [8.308, 4.154, -1.363], [8.308, 8.308, -1.363], [4.154, 12.462, -1.363], [4.154, 4.154, -1.363], [4.154, 8.308, -1.363], [6.231, 0.0, 0.0], [6.231, 4.154, 0.0], [6.231, 8.308, 0.0], [2.077, 12.462, 0.0], [2.077, 4.154, 0.0], [2.077, 8.308, 0.0], [6.231, 10.385, 1.597], [6.231, 2.077, 1.597], [6.231, 6.231, 1.597], [2.077, 10.385, 1.597], [2.077, 2.077, 1.597], [2.077, 6.231, 1.597], [0.0, 10.385, 3.195], [8.308, 2.077, 3.195], [8.308, 6.231, 3.195], [4.154, 10.385, 3.195], [4.154, 2.077, 3.195], [4.154, 6.231, 3.195], [0.0, 0.0, 4.557], [8.308, 4.154, 4.557], [8.308, 8.308, 4.557], [4.154, 12.462, 4.557], [4.154, 4.154, 4.557], [4.154, 8.308, 4.557], [6.233, -0.005, 5.922], [6.226, 4.15, 5.926], [6.233, 8.299, 5.934], [2.083, 12.464, 5.904], [2.083, 4.148, 5.921], [2.081, 8.294, 5.938], [2.094, 10.399, 7.507], [2.105, 2.065, 7.514], [6.229, 2.07, 7.528], [6.214, 6.218, 7.544], [2.096, 6.204, 7.547], [6.27, 10.384, 7.532], [0.023, 2.031, 9.09], [8.307, 6.155, 9.122], [4.172, 10.419, 9.101], [0.045, 10.403, 9.127], [4.158, 2.058, 9.14], [4.156, 6.214, 9.19], [0.054, 8.269, 10.405], [4.123, 8.367, 10.474], [0.016, 4.056, 10.491], [0.02, 0.02, 10.538], [4.193, -0.011, 10.533], [4.157, 4.101, 10.552], [6.279, 8.423, 11.712], [2.05, 8.341, 11.867], [6.255, 0.076, 11.923], [6.276, 3.956, 11.908], [2.057, 4.077, 11.914], [2.116, -0.006, 11.896], [6.348, 6.255, 13.075], [2.175, 6.215, 13.445], [6.328, 10.401, 13.468], [1.662, 10.419, 13.521], [2.128, 2.024, 13.595], [6.373, 2.01, 13.828], [3.992, 10.129, 14.519], [4.376, 5.68, 14.809], [0.145, 6.99, 14.891], [8.099, 10.664, 15.274], [0.212, 1.723, 15.262], [6.329, 6.443, 15.578], [4.863, 0.62, 15.689], [3.337, 2.775, 15.816], [7.679, 8.616, 16.049], [5.1, 4.086, 16.111], [3.691, 8.894, 16.238], [7.272, 4.404, 16.096], [0.984, 3.648, 16.248], [1.886, 7.68, 16.483], [3.897, 11.233, 16.434], [8.222, 12.507, 16.845], [5.634, 8.076, 16.884], [4.084, 6.326, 16.884], [0.022, 6.14, 16.992], [6.35, 1.24, 17.189], [3.395, 1.09, 17.222], [2.077, 5.51, 17.348], [1.951, 11.821, 17.354], [0.5, 8.725, 17.903], [2.658, 3.361, 18.008], [2.507, 9.65, 18.041], [6.701, 9.462, 18.232], [6.664, 3.27, 18.08], [5.003, 10.963, 18.307], [4.938, 4.805, 18.303], [0.519, 2.662, 18.185], [7.197, 11.654, 18.684], [7.134, 5.527, 18.788], [5.414, 0.616, 19.118], [5.422, 7.084, 18.926], [1.446, 0.868, 18.97], [1.405, 7.06, 18.993], [3.508, 1.736, 19.372], [3.452, 8.003, 19.442], [1.837, 11.117, 19.635], [1.859, 4.843, 19.64], [3.868, 10.23, 20.089], [3.852, 3.961, 20.092], [8.169, 10.17, 20.12], [8.151, 3.938, 20.048], [6.412, 8.607, 20.273], [6.386, 2.338, 20.261], [0.302, 1.694, 20.733], [0.287, 7.937, 20.737], [7.02, 0.071, 20.832], [6.873, 6.35, 20.88], [2.882, 0.136, 20.951], [2.842, 6.356, 20.953], [4.947, 11.748, 21.276], [4.869, 5.467, 21.367], [3.252, 8.599, 21.637], [3.243, 2.348, 21.645], [5.307, 9.499, 22.025], [5.292, 3.236, 22.011], [1.22, 9.453, 22.116], [1.219, 3.224, 22.071], [7.835, 11.004, 22.239], [7.819, 4.812, 22.206], [1.736, 11.742, 22.681], [1.696, 5.536, 22.692], [0.0, 0.795, 22.817], [0.025, 7.077, 22.775], [4.335, 0.813, 22.864], [4.223, 7.025, 22.954], [6.355, 1.749, 23.304], [6.266, 7.892, 23.229]]}}, {"contact_face": "(011)", "contact_strains_percent": [1.8, -4.3], "area_angstrom2": 86.3, "formula": "As40Ga20In25Ni44P44", "electron_barrier_eV": 0.08, "hole_barrier_eV": 0.44, "interface_energy_J_per_m2": 1.01, "rough_electron_barriers_at_the_semiconductors_upper_and_lower_faces_from_the_field_in_its_middle_eV": [0.02, 0.14], "k_mesh": [4, 4, 1], "largest_force_eV_per_angstrom": 0.067, "relaxation_settled": true, "thickest_mixed_layer_angstrom": 0.0, "contact_atoms": 88, "contact_atoms_over_3.6_angstrom_from_the_semiconductors": 58, "structure_from_the_learned_potential": {"lattice_angstrom": [[4.154, 8.308, 0.0], [-8.308, 4.154, 0.0], [-1.621, -2.325, 38.308]], "species": ["Ni", "Ni", "P", "P", "P", "P", "Ni", "Ni", "P", "Ni", "P", "Ni", "Ni", "Ni", "Ni", "P", "Ni", "P", "Ni", "P", "P", "P", "Ni", "In", "In", "In", "In", "In", "As", "As", "As", "As", "As", "Ga", "Ga", "Ga", "Ga", "Ga", "As", "As", "As", "As", "As", "In", "In", "In", "In", "In", "As", "As", "As", "As", "As", "Ga", "Ga", "Ga", "Ga", "Ga", "As", "As", "As", "As", "As", "In", "In", "In", "In", "In", "As", "As", "As", "As", "As", "Ga", "Ga", "Ga", "Ga", "Ga", "As", "As", "As", "As", "As", "In", "In", "In", "In", "In", "As", "As", "As", "As", "As", "Ga", "Ga", "Ga", "Ga", "Ga", "As", "As", "As", "As", "As", "In", "In", "In", "In", "In", "P", "P", "Ni", "P", "Ni", "P", "P", "Ni", "Ni", "P", "Ni", "P", "Ni", "Ni", "P", "P", "Ni", "Ni", "Ni", "P", "P", "P", "P", "Ni", "Ni", "P", "P", "Ni", "Ni", "Ni", "Ni", "P", "P", "Ni", "Ni", "P", "P", "P", "P", "Ni", "Ni", "P", "P", "Ni", "Ni", "Ni", "Ni", "P", "P", "Ni", "Ni", "P", "P", "P", "P", "Ni", "Ni", "P", "P", "Ni", "Ni", "Ni", "Ni", "P", "P"], "cartesian_positions_angstrom": [[2.245, 8.588, -14.324], [-1.856, 10.738, -14.306], [-2.033, 3.374, -14.185], [-6.21, 5.489, -14.062], [-2.85, 5.897, -13.753], [1.354, 3.422, -13.729], [0.963, 6.309, -13.592], [-3.057, 8.314, -13.528], [0.373, 8.35, -13.14], [-5.419, 9.088, -13.017], [-3.684, 10.486, -13.074], [-1.206, 6.864, -12.561], [-0.45, 2.918, -12.636], [-4.603, 5.387, -12.569], [-2.704, 1.842, -12.535], [-4.512, 3.155, -12.566], [-6.611, 3.962, -12.308], [-0.639, 0.66, -12.435], [-2.35, 4.398, -12.182], [-0.117, 5.003, -12.103], [-4.573, 7.534, -11.798], [-2.498, 8.113, -11.284], [-4.402, 11.353, -11.147], [1.829, 5.913, -10.582], [-6.166, 5.707, -10.35], [-1.96, 10.492, -10.29], [-2.055, 2.635, -10.18], [-2.131, 5.828, -9.983], [-4.221, 10.491, -8.832], [0.074, 2.122, -8.737], [0.062, 6.214, -8.614], [-4.114, 2.104, -8.608], [-4.263, 6.134, -8.526], [-4.185, 4.117, -7.15], [-4.17, 8.342, -7.379], [-0.048, 0.042, -7.356], [0.089, 4.149, -7.272], [0.016, 8.305, -7.283], [-6.307, 4.141, -5.907], [2.132, 4.165, -5.912], [2.081, 8.316, -5.926], [-2.03, 4.141, -5.914], [-2.095, 8.321, -5.97], [-2.077, 10.385, -4.323], [-6.231, 6.231, -4.323], [2.077, 6.231, -4.323], [-2.077, 2.077, -4.323], [-2.077, 6.231, -4.323], [-4.154, 2.077, -2.726], [-4.154, 6.231, -2.726], [-4.154, 10.385, -2.726], [0.0, 2.077, -2.726], [0.0, 6.231, -2.726], [-4.154, 4.154, -1.363], [-4.154, 8.308, -1.363], [0.0, 0.0, -1.363], [0.0, 4.154, -1.363], [0.0, 8.308, -1.363], [-6.231, 4.154, 0.0], [2.077, 4.154, 0.0], [2.077, 8.308, 0.0], [-2.077, 4.154, 0.0], [-2.077, 8.308, 0.0], [-2.077, 10.385, 1.597], [-6.231, 6.231, 1.597], [2.077, 6.231, 1.597], [-2.077, 2.077, 1.597], [-2.077, 6.231, 1.597], [-4.154, 2.077, 3.195], [-4.154, 6.231, 3.195], [-4.154, 10.385, 3.195], [0.0, 2.077, 3.195], [0.0, 6.231, 3.195], [-4.154, 4.154, 4.557], [-4.154, 8.308, 4.557], [0.0, 0.0, 4.557], [0.0, 4.154, 4.557], [0.0, 8.308, 4.557], [-6.23, 4.169, 5.908], [2.079, 4.16, 5.941], [2.07, 8.287, 5.926], [-2.073, 4.138, 5.92], [-2.076, 8.297, 5.93], [-2.085, 10.404, 7.488], [-2.106, 2.056, 7.514], [-2.049, 6.207, 7.522], [-6.213, 6.228, 7.531], [2.064, 6.232, 7.562], [-0.018, 2.06, 9.094], [-4.127, 10.444, 9.123], [-4.121, 6.176, 9.113], [-0.036, 10.376, 9.116], [-0.01, 6.206, 9.186], [-4.112, 8.314, 10.365], [-0.035, 8.326, 10.502], [-0.02, 0.056, 10.531], [-4.133, 4.102, 10.528], [-0.021, 4.075, 10.512], [-6.131, 8.194, 11.697], [2.017, 8.412, 11.88], [-2.136, 8.272, 11.886], [-6.22, 4.223, 11.924], [-2.091, 4.023, 11.947], [1.788, 6.165, 13.151], [-2.282, 10.404, 13.394], [-2.222, 6.166, 13.477], [-5.525, 6.266, 13.5], [-2.137, 2.006, 13.811], [0.798, 3.477, 14.73], [-4.395, 10.642, 14.975], [-0.006, 5.759, 15.062], [0.184, 8.057, 15.301], [2.35, 4.967, 15.402], [-0.696, 10.293, 15.409], [3.309, 8.565, 15.584], [-3.858, 6.248, 15.746], [-1.008, 3.267, 15.89], [-1.89, 5.273, 16.017], [-3.417, 3.564, 16.022], [-5.776, 7.132, 16.337], [0.78, 1.622, 16.273], [-2.691, 10.254, 16.48], [-2.86, 8.017, 16.722], [1.226, 5.992, 16.939], [1.593, 8.288, 17.032], [-0.828, 8.748, 17.153], [3.333, 6.636, 17.21], [-6.616, 4.048, 17.253], [-2.404, 2.16, 17.323], [-0.217, 2.82, 17.909], [-4.522, 4.702, 17.556], [-1.934, 6.452, 17.989], [-6.041, 8.552, 18.097], [0.044, 7.291, 18.547], [-3.952, 9.24, 18.333], [-0.05, 4.976, 18.528], [-4.306, 6.874, 18.292], [-3.535, 3.234, 18.904], [-7.685, 5.24, 18.951], [3.071, 7.877, 19.032], [-1.081, 9.997, 19.041], [-1.684, 1.692, 19.403], [-5.832, 3.79, 19.423], [-1.99, 4.73, 19.547], [-6.101, 6.716, 19.57], [1.531, 4.824, 20.157], [-2.699, 6.917, 20.066], [1.276, 7.794, 20.342], [-2.924, 9.771, 20.25], [0.645, 9.913, 20.645], [-3.463, 11.929, 20.658], [3.11, 6.286, 20.79], [-1.047, 8.333, 20.73], [-0.387, 4.559, 21.161], [-4.539, 6.617, 21.179], [-0.546, 2.276, 21.245], [-4.692, 4.333, 21.263], [1.503, 3.107, 21.676], [-2.656, 5.18, 21.689], [-0.145, 6.692, 21.895], [-4.322, 8.766, 21.916], [2.051, 7.4, 22.425], [-2.138, 9.536, 22.359], [-3.74, 2.798, 22.547], [-7.858, 4.917, 22.446], [-1.689, 3.559, 22.821], [-5.814, 5.672, 22.863], [-1.863, 1.247, 22.912], [-6.08, 3.365, 22.911], [-1.142, 7.99, 23.491], [-5.308, 10.002, 23.664], [1.26, 4.202, 23.627], [-2.815, 6.35, 23.624]]}, "structure_relaxed_in_r2scan": {"lattice_angstrom": [[4.154, 8.308, 0.0], [-8.308, 4.154, 0.0], [-1.642, -2.332, 38.331]], "species": ["Ni", "Ni", "P", "P", "P", "P", "Ni", "Ni", "P", "Ni", "P", "Ni", "Ni", "Ni", "Ni", "P", "Ni", "P", "Ni", "P", "P", "P", "Ni", "In", "In", "In", "In", "In", "As", "As", "As", "As", "As", "Ga", "Ga", "Ga", "Ga", "Ga", "As", "As", "As", "As", "As", "In", "In", "In", "In", "In", "As", "As", "As", "As", "As", "Ga", "Ga", "Ga", "Ga", "Ga", "As", "As", "As", "As", "As", "In", "In", "In", "In", "In", "As", "As", "As", "As", "As", "Ga", "Ga", "Ga", "Ga", "Ga", "As", "As", "As", "As", "As", "In", "In", "In", "In", "In", "As", "As", "As", "As", "As", "Ga", "Ga", "Ga", "Ga", "Ga", "As", "As", "As", "As", "As", "In", "In", "In", "In", "In", "P", "P", "Ni", "P", "Ni", "P", "P", "Ni", "Ni", "P", "Ni", "P", "Ni", "Ni", "P", "P", "Ni", "Ni", "Ni", "P", "P", "P", "P", "Ni", "Ni", "P", "P", "Ni", "Ni", "Ni", "Ni", "P", "P", "Ni", "Ni", "P", "P", "P", "P", "Ni", "Ni", "P", "P", "Ni", "Ni", "Ni", "Ni", "P", "P", "Ni", "Ni", "P", "P", "P", "P", "Ni", "Ni", "P", "P", "Ni", "Ni", "Ni", "Ni", "P", "P"], "cartesian_positions_angstrom": [[2.276, 8.601, -14.272], [-1.818, 10.751, -14.323], [-2.047, 3.377, -14.183], [-6.216, 5.517, -14.068], [-2.824, 5.867, -13.759], [1.359, 3.452, -13.731], [0.962, 6.251, -13.594], [-3.015, 8.321, -13.569], [0.365, 8.292, -13.131], [-5.383, 9.08, -13.031], [-3.653, 10.498, -13.118], [-1.196, 6.785, -12.513], [-0.469, 2.889, -12.688], [-4.598, 5.394, -12.604], [-2.766, 1.836, -12.546], [-4.564, 3.169, -12.509], [-6.628, 3.986, -12.306], [-0.718, 0.68, -12.298], [-2.371, 4.355, -12.147], [-0.121, 4.93, -12.038], [-4.556, 7.525, -11.806], [-2.496, 8.094, -11.308], [-4.41, 11.301, -11.206], [1.797, 5.985, -10.589], [-6.181, 5.725, -10.378], [-1.994, 10.476, -10.306], [-2.038, 2.571, -10.187], [-2.132, 5.779, -9.985], [-4.253, 10.478, -8.816], [0.086, 2.14, -8.709], [0.053, 6.229, -8.593], [-4.134, 2.094, -8.615], [-4.27, 6.134, -8.535], [-4.183, 4.112, -7.163], [-4.158, 8.345, -7.39], [-0.046, 0.038, -7.361], [0.096, 4.161, -7.252], [0.006, 8.316, -7.268], [-6.303, 4.144, -5.905], [2.146, 4.164, -5.906], [2.081, 8.319, -5.923], [-2.032, 4.142, -5.914], [-2.1, 8.316, -5.957], [-2.077, 10.385, -4.323], [-6.231, 6.231, -4.323], [2.077, 6.231, -4.323], [-2.077, 2.077, -4.323], [-2.077, 6.231, -4.323], [-4.154, 2.077, -2.726], [-4.154, 6.231, -2.726], [-4.154, 10.385, -2.726], [0.0, 2.077, -2.726], [0.0, 6.231, -2.726], [-4.154, 4.154, -1.363], [-4.154, 8.308, -1.363], [0.0, 0.0, -1.363], [0.0, 4.154, -1.363], [0.0, 8.308, -1.363], [-6.231, 4.154, 0.0], [2.077, 4.154, 0.0], [2.077, 8.308, 0.0], [-2.077, 4.154, 0.0], [-2.077, 8.308, 0.0], [-2.077, 10.385, 1.597], [-6.231, 6.231, 1.597], [2.077, 6.231, 1.597], [-2.077, 2.077, 1.597], [-2.077, 6.231, 1.597], [-4.154, 2.077, 3.195], [-4.154, 6.231, 3.195], [-4.154, 10.385, 3.195], [0.0, 2.077, 3.195], [0.0, 6.231, 3.195], [-4.154, 4.154, 4.557], [-4.154, 8.308, 4.557], [0.0, 0.0, 4.557], [0.0, 4.154, 4.557], [0.0, 8.308, 4.557], [-6.228, 4.176, 5.902], [2.079, 4.171, 5.936], [2.07, 8.295, 5.922], [-2.072, 4.144, 5.917], [-2.075, 8.297, 5.928], [-2.076, 10.41, 7.479], [-2.098, 2.063, 7.512], [-2.039, 6.208, 7.526], [-6.207, 6.238, 7.52], [2.068, 6.242, 7.56], [-0.008, 2.072, 9.085], [-4.117, 10.467, 9.109], [-4.121, 6.196, 9.103], [-0.031, 10.386, 9.106], [0.003, 6.216, 9.192], [-4.103, 8.342, 10.353], [-0.014, 8.343, 10.506], [-0.011, 0.069, 10.524], [-4.147, 4.121, 10.51], [-0.005, 4.079, 10.518], [-6.105, 8.203, 11.698], [2.044, 8.443, 11.878], [-2.13, 8.293, 11.872], [-6.218, 4.251, 11.925], [-2.101, 4.066, 11.909], [1.787, 6.186, 13.15], [-2.27, 10.42, 13.401], [-2.173, 6.195, 13.498], [-5.452, 6.278, 13.514], [-2.098, 2.089, 13.787], [0.779, 3.456, 14.697], [-4.381, 10.601, 14.994], [-0.02, 5.818, 15.065], [0.188, 8.103, 15.276], [2.315, 4.989, 15.39], [-0.663, 10.274, 15.403], [3.313, 8.498, 15.569], [-3.851, 6.232, 15.741], [-1.018, 3.247, 15.873], [-1.889, 5.26, 16.021], [-3.416, 3.569, 16.045], [-5.804, 7.134, 16.246], [0.766, 1.605, 16.26], [-2.676, 10.265, 16.512], [-2.857, 8.013, 16.719], [1.225, 5.994, 16.952], [1.589, 8.283, 17.004], [-0.826, 8.748, 17.166], [3.338, 6.644, 17.225], [-6.633, 4.06, 17.283], [-2.394, 2.143, 17.319], [-0.218, 2.806, 17.904], [-4.53, 4.687, 17.566], [-1.94, 6.425, 17.996], [-6.086, 8.479, 18.077], [0.05, 7.27, 18.534], [-3.987, 9.201, 18.318], [-0.066, 4.955, 18.526], [-4.324, 6.838, 18.272], [-3.53, 3.212, 18.91], [-7.689, 5.232, 18.98], [3.048, 7.881, 19.048], [-1.095, 9.991, 19.046], [-1.661, 1.725, 19.427], [-5.824, 3.781, 19.447], [-1.992, 4.715, 19.56], [-6.096, 6.692, 19.585], [1.522, 4.837, 20.147], [-2.722, 6.931, 20.057], [1.252, 7.734, 20.33], [-2.959, 9.712, 20.233], [0.661, 9.888, 20.643], [-3.457, 11.898, 20.672], [3.104, 6.281, 20.798], [-1.051, 8.334, 20.723], [-0.388, 4.562, 21.169], [-4.542, 6.63, 21.208], [-0.55, 2.272, 21.282], [-4.698, 4.332, 21.301], [1.513, 3.137, 21.694], [-2.653, 5.21, 21.688], [-0.141, 6.699, 21.933], [-4.352, 8.772, 21.937], [2.054, 7.404, 22.446], [-2.143, 9.53, 22.355], [-3.749, 2.776, 22.546], [-7.875, 4.889, 22.46], [-1.708, 3.569, 22.834], [-5.848, 5.669, 22.886], [-1.871, 1.259, 22.95], [-6.088, 3.342, 22.93], [-1.132, 7.988, 23.46], [-5.305, 9.985, 23.664], [1.243, 4.2, 23.661], [-2.785, 6.362, 23.625]]}}], "notes_on_the_results": {"notes": ["at electron barriers under 0.17 eV the Fermi level is inside r²SCAN's own conduction band, whose electrons may hold the barrier up", "the search could add or remove atoms at the chemical potentials given, as if from a reservoir, and the interface energy includes what that gained; had the two crystals been their only source, with pure elements left over or the alloy's proportions shifted, the same cells would give 1.29 J/m², or less if those elements reacted in turn", "along (001) this ordered alloy is a stack of pure planes, and the search tried only three of each face's four endings, so which parent compound's layer meets the contact, and a surplus of up to a plane, may come from that limit or from only a slight preference", "the calculated gap is 0.2 to 0.4 eV narrower than the measured one"]}, "run_times": ["structure search with the learned potential PET-MAD, 4 runs (173 to 217 atoms): 877 to 1,230 s each on 16 vCPUs (AMD EPYC).", "r²SCAN relaxation in our DFT code, 2 runs (201 to 217 atoms): 213 to 1,167 s each on 60 vCPUs (AMD EPYC).", "r²SCAN single point in our DFT code (217 atoms): 624 s on 60 vCPUs (AMD EPYC).", "r²SCAN relaxation in our DFT code, 2 runs (173 to 196 atoms): 751 to 904 s each on 16 vCPUs (Intel Xeon).", "r²SCAN single point in our DFT code, 3 runs (173 to 201 atoms): 132 to 636 s each on 60 vCPUs (AMD EPYC, Intel Xeon)."]}